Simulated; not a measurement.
{"formula": "LiTaO3", "space_group": "R-3c", "property": "surface energy and band edges", "of": {"face": "(0 1 -1 2)", "termination": "half a plane of LiO, with O at 1.42 Å beneath it as cut"}, "method": {"name": "r²SCAN on a slab", "program": "dft"}, "notes": ["The cut leaves half of one plane on each side, and a face that ends in a whole plane can have very different values.", "The slab is bare and stoichiometric. A learned potential (PET-OMat) chose its cut and starting positions, from which r²SCAN relaxed it, with its middle held.", "The values leave out spin–orbit coupling.", "The remaining notes are on the crystal's structure and ground state.", "In a wide-gap oxide of Ti, V, Nb, Ta, Mo or W, the gap in r²SCAN is typically 0 to 15% below the measured edge of absorption, by our tests."], "caution": "Some of these results are doubtful; see the notes after them.", "values": {"surface_energy_J_per_m2": null, "ionisation_energy_eV": null, "electron_affinity_eV": null}, "structure": {"cell": {"a": 5.181, "c": 13.685}, "sites": [["Li", "6a", 0, 0, 0.25], ["Ta", "6b", 0, 0, 0], ["O", "18e", 0.379, 0, 0.25]], "relaxed_in": "r²SCAN", "starting_structure": "a calculated one from the Open Quantum Materials Database", "slab": {"atoms": 50, "thickness_A": 18.8, "surface_cell": {"a": 5.18, "b": 5.46, "gamma": 90.0}}}, "ground_state": {"method": "r²SCAN", "program": "dft", "energy_above_hull_meV_per_atom": 17, "magnetic_order": "none"}, "notes_on_the_results": {"notes": ["More than 3.5 Å below the face, neighbouring atoms move 0.6 Å against each other as the slab relaxes, so it may no longer be a piece of this crystal. So its figures are unreliable, and none is given as a value.", "The cut breaks 7.1 Li–O (1.96 Å) and 7.1 Ta–O (1.98 Å) bonds per nm², besides 28.3 Li–O (2.80 Å) contacts, for the two new faces together.", "The remaining notes are on the crystal's structure and ground state.", "The crystal lies 17 meV per atom above another structure of this formula, a measured one (COD 2101846) in space group R3c."], "on_the_method": {"known_error": "None applies, since it gives no value."}}, "run_times": {"this_property": ["The learned potential PET-OMat, first guess at the structure, which DFT may not use (10 atoms): 10 s on 4 vCPUs (AMD EPYC).", "The learned potential PET-OMat, screening and relaxations of candidate slabs, 4 runs (at most 128 atoms): from 79 s (1 face) to 11 min (14 faces) on 16 vCPUs, summing to 16 min.", "r²SCAN relaxation in a fixed cell, 6 runs (cell with vacuum): from 12 s (30 atoms, 12 k-points, 6 steps) to 2.7 min (110 atoms, 8 k-points, 13 steps) on 16 vCPUs, summing to 5.6 min.", "r²SCAN single point, 12 runs: from 9 s (30 atoms, 16 k-points, cell with vacuum) to 3.8 min (100 atoms, 60 k-points, cell with vacuum) on 16 vCPUs, summing to 10 min.", "r²SCAN single point, 3 runs: from 4 s (10 atoms, 128 k-points) to 10 s (20 atoms, 72 k-points) on 4 vCPUs (AMD EPYC), summing to 19 s.", "r²SCAN single point with band energies, 3 runs (cell with vacuum): from 29 s (50 atoms, 16 k-points, bands at 38 k-points) to 1.8 min (100 atoms, 12 k-points, bands at 22 k-points) on 16 vCPUs (AMD EPYC), summing to 3.6 min.", "r²SCAN single point with band energies (10 atoms, 4×4×4 k-mesh, bands at 1 k-point): 3 s on 4 vCPUs (AMD EPYC).", "HSE06 single point with band energies (10 atoms, 4×4×4 k-mesh, bands at 2 k-points): 9 s on 16 vCPUs (AMD EPYC).", "Together these used 9.7 vCPU-hours.", "These runs were for 4 cuts of its faces together."]}}